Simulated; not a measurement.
{"formula": "Ba4Sr15Mg", "space_group": "P4/mmm", "property": "electric field gradients and quadrupole couplings", "method": {"name": "r²SCAN", "program": "dft", "known_error": "In our tests on 74 crystals, none a known magnet or with a U, 83 quadrupole couplings lay typically 10% from the measured ones, but small ones can be far off, and in four salts with nearly degenerate d orbitals Fe's Mössbauer splittings were mostly 1.6 to 3 times too large."}, "notes": ["The gradients are for atoms at rest. Vzz is the tensor's principal value of largest size. A coupling is the size of eQVzz/h, for the isotope's tabulated quadrupole moment Q (Stone, IAEA, INDC(NDS)-0833, 2021). A site's number counts its element's sites in the structure's order."], "caution": "Some of these results are doubtful; see the notes after them.", "structure": {"cell": {"a": 5.907, "c": 32.333}, "sites": [["Ba", "2g", 0, 0, 0.1859], ["Ba", "2g", 0, 0, 0.3948], ["Sr", "1c", 0.5, 0.5, 0], ["Sr", "2e", 0, 0.5, 0.5], ["Sr", "2h", 0.5, 0.5, 0.1843], ["Sr", "2h", 0.5, 0.5, 0.3949], ["Sr", "4i", 0, 0.5, 0.0817], ["Sr", "4i", 0, 0.5, 0.2899], ["Mg", "1a", 0, 0, 0]], "relaxed_in": "r²SCAN", "starting_structure": "a calculated one from the Alexandria database"}, "values": {"sites": {"Ba1": {"Vzz_1e21_V_per_m2": -0.49, "asymmetry": 0.0, "isotope": "137Ba", "quadrupole_coupling_size_MHz": 2.81, "highest_NQR_line_MHz": 1.4}, "Ba2": {"Vzz_1e21_V_per_m2": -0.95, "asymmetry": 0.0, "isotope": "137Ba", "quadrupole_coupling_size_MHz": 5.43, "highest_NQR_line_MHz": 2.72}, "Sr1": {"Vzz_1e21_V_per_m2": 2.21, "asymmetry": 0.0, "isotope": "87Sr", "quadrupole_coupling_size_MHz": 16.3, "highest_NQR_line_MHz": 2.71}, "Sr2": {"Vzz_1e21_V_per_m2": -0.98, "asymmetry": 0.18, "isotope": "87Sr", "quadrupole_coupling_size_MHz": 7.21, "highest_NQR_line_MHz": 1.2}, "Sr3": {"Vzz_1e21_V_per_m2": -3.26, "asymmetry": 0.0, "isotope": "87Sr", "quadrupole_coupling_size_MHz": 24.0, "highest_NQR_line_MHz": 4.0}, "Sr4": {"Vzz_1e21_V_per_m2": -2.67, "asymmetry": 0.0, "isotope": "87Sr", "quadrupole_coupling_size_MHz": 19.7, "highest_NQR_line_MHz": 3.29}, "Sr5": {"Vzz_1e21_V_per_m2": 0.65, "asymmetry": 0.06, "isotope": "87Sr", "quadrupole_coupling_size_MHz": 4.76, "highest_NQR_line_MHz": 0.793}, "Sr6": {"Vzz_1e21_V_per_m2": -0.86, "asymmetry": 0.24, "isotope": "87Sr", "quadrupole_coupling_size_MHz": 6.32, "highest_NQR_line_MHz": 1.05}, "Mg": {"Vzz_1e21_V_per_m2": 0.21, "asymmetry": 0.0, "Vzz_axis": "along c", "isotope": "25Mg", "quadrupole_coupling_size_MHz": 0.998, "highest_NQR_line_MHz": 0.299}}}, "ground_state": {"method": "r²SCAN", "program": "dft", "energy_above_hull_meV_per_atom": 26, "magnetic_order": "antiferromagnetic"}, "notes_on_the_results": {"notes": ["The run for the nuclei lost most of the crystal's weak moments, so its values aren't those of the magnetic state.", "At Mg, a coarser mesh of k-points changes the gradient by 14%.", "At Ba1, Ba2, Sr1, Sr2, Sr3, Sr4, Sr5 and Sr6, a coarser mesh of k-points may change the gradient by up to a quarter, or by 0.04 × 10²¹ V/m² where it is small.", "The remaining notes are on the crystal's structure and ground state.", "DFT often gives a metal weak moments that the real one lacks, so this one's may not be real."]}, "run_times": {"this_property": ["r²SCAN single point with electric field gradients (40 atoms, 81 k-points, spin-polarised): 6.6 min on 32 vCPUs (Intel Xeon).", "r²SCAN single point with electric field gradients (40 atoms, 49 k-points, spin-polarised): 5.7 min on 16 vCPUs (AMD EPYC).", "Together these used 5.1 vCPU-hours."]}}